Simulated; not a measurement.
{"formula": "ThMo2Si2C", "space_group": "P4/mmm", "property": "relaxed structure and formation energy", "method": {"name": "r²SCAN", "program": "our DFT code", "known_error": "On alloys and other crystals with few anions or none in our tests, it missed measured formation enthalpies by 0.05 eV per atom and volumes by 1.5% on average. Its competing phases and elements may have used any of our builds. Put on one zero, their energies agreed within 0.13 meV per atom in nine of ten, but about one magnetic run in fifty ended in another state."}, "notes": ["A learned potential took the relaxation's first steps, and DFT finished it. No distortion of lower symmetry was looked for, except any that an order of spins or orbitals brings, so the crystal may be unstable against one.", "The values with spin–orbit coupling rest on a further run, with no atom moved. All the others leave it out. In our tests on ThN and ThTe, the coupling raised the formation energy by 0.01 eV per atom in our DFT code, but by 0.06 and 0.03 in VASP.", "The hull is built from a list of measured and predicted phases of these elements, in the same method. Most of those were relaxed by a learned potential and then loosely by DFT, which in a few left the potential's cell as it was.", "In our tests the cohesive energies of 22 transition metals missed by 0.4 eV per atom on average, and a compound carries its elements' errors in proportion.", "In our tests the cohesive energies of Th to Cm missed by up to 1 eV per atom.", "The states at the Fermi level are averaged over about 0.1 eV.", "Our list of phases has no other structure of this formula, so none was compared.", "Thorium has no stable isotope, so this crystal is radioactive."], "values": {"formation_energy_eV_per_atom": -0.546, "energy_above_hull_meV_per_atom": 0, "cohesive_energy_eV_per_atom": 6.24, "band_gap_eV": 0.0, "states_at_fermi_level_per_eV_per_atom": 0.41, "unenhanced_sommerfeld_coefficient_mJ_per_K2_per_mol_of_atoms": 0.97, "density_g_per_cm3": 8.51, "volume_Å3_per_atom": 16.01, "magnetic_order": "none", "formation_energy_with_spin_orbit_eV_per_atom": -0.545, "band_gap_with_spin_orbit_eV": 0.0, "states_at_fermi_level_with_spin_orbit_per_eV_per_atom": 0.43, "dimensions_of_bonding": 3, "is_polar": false, "nearest_neighbours_Å": {"Mo–C": 2.12, "Si–Si": 2.37, "Th–C": 2.68}, "neighbours": {"Th": "2 C at 2.68 Å (180° apart), 8 Si at 3.22 Å and 8 Mo at 3.41 Å", "Mo": "2 C at 2.12 Å (180° apart), 4 Si at 2.59 Å, 4 Mo at 2.99 Å and 4 Th at 3.41 Å", "Si": "1 Si at 2.37 Å, 4 Mo at 2.59 Å and 4 Th at 3.22 Å [1 more Si at 2.99 Å]", "C": "4 Mo at 2.12 Å and 2 Th at 2.68 Å [CMo₄Th₂ octahedron]"}, "lowest_mixture_of_other_formulas": [{"formula": "ThMo2SiC", "space_group": "Cmcm", "share_of_atoms": 0.5, "formation_energy_eV_per_atom": -0.5, "structure_is_from": "Alexandria"}, {"formula": "Th2Mo2Si2C", "space_group": "C2/m", "share_of_atoms": 0.233, "formation_energy_eV_per_atom": -0.571, "structure_is_from": "Alexandria"}, {"formula": "MoSi2", "space_group": "I4/mmm", "share_of_atoms": 0.2, "formation_energy_eV_per_atom": -0.471, "structure_is_from": "the Materials Project"}, {"formula": "SiC", "space_group": "P6_3mc", "share_of_atoms": 0.067, "formation_energy_eV_per_atom": -0.3, "structure_is_from": "the Materials Project"}], "energy_above_that_mixture_meV_per_atom": -49}, "structure": {"cell": {"a": 4.233, "c": 5.36}, "sites": [["Th", "1a", 0, 0, 0], ["Mo", "2e", 0, 0.5, 0.5], ["Si", "2h", 0.5, 0.5, 0.2212], ["C", "1b", 0, 0, 0.5]], "relaxed_in": "r²SCAN", "before_relaxation": {"source": "a calculated one, made by putting other elements into a structure from the Materials Project or the Crystallography Open Database and relaxing it with the learned potential PET-OMat", "space_group": "P4/mmm", "cell": {"a": 4.234, "c": 5.381}, "sites": [["Th", "1a", 0, 0, 0], ["Mo", "2e", 0, 0.5, 0.5], ["Si", "2h", 0.5, 0.5, 0.2212], ["C", "1b", 0, 0, 0.5]]}}, "notes_on_the_results": {"notes": ["The formation energy is relative to fcc Th, bcc Mo, diamond Si and graphite.", "The relaxed crystal is itself among the listed phases, one built by analogy with a form of CeMo₂Si₂C.", "No lower state came from starting with parallel or opposed spins."]}, "run_times": {"relaxation_and_ground_state": ["The learned potential PET-MAD, first guess at the structure, which DFT may not use (6 atoms): 13 s on 4 vCPUs (Intel Xeon).", "Our DFT code, r²SCAN single point, 12 runs: from 4 s (6 atoms, 400 k-points, light settings) to 24 s (12 atoms, 200 k-points, spin-polarised, light settings) on 4 vCPUs, summing to 2.1 min.", "Our DFT code, r²SCAN single point (12 atoms, 180 k-points, spin-polarised, light settings): 3 s on one H100 GPU.", "Our DFT code, r²SCAN relaxation, 2 runs (6 atoms): 11 s (864 k-points, 3 steps) and 13 s (392 k-points, 5 steps) on 4 vCPUs (Intel Xeon).", "Our DFT code, r²SCAN single point with band energies (6 atoms, 490 k-points, bands at 205 k-points): 12 s on 4 vCPUs (Intel Xeon Platinum 8488C).", "Our DFT code, r²SCAN single point with density of states (6 atoms, 216 k-points, 1,728-point k-mesh for the density of states): 9 s on 4 vCPUs (Intel Xeon Platinum 8488C).", "Our DFT code, r²SCAN+SOC single point with density of states (6 atoms, 216 k-points, 1,728-point k-mesh for the density of states): 8 s on 16 vCPUs (AMD EPYC).", "Together these used 15 vCPU-minutes and 3 s of an H100."]}}